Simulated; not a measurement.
{"formula": "Sc4RhZn", "space_group": "F-43m", "property": "Bader charges", "method": {"name": "r²SCAN, with Bader's analysis of the density", "program": "our DFT code", "known_error": "In our tests on over 100 crystals, our DFT code's and VASP's mean charges of an element differed by 0.01 e in the median, and by about 0.3 e at most, in perchlorates, where our DFT code's match a calculation with all the electrons."}, "notes": ["Sites are numbered by element in the order of the structure's list, and are given only where an element's atoms differ by 0.05 e or more.", "A Bader charge is not an oxidation state: in a salt it's usually smaller, and in an alloy it also counts how the atoms share the space.", "Our own script averages the atoms' charges, and gives any maximum of the density on a bond between two like atoms of a non-metal or metalloid to those atoms.", "Electrons between the atoms, as in an electride, count as an atom's unless the density has a maximum there."], "structure": {"cell": {"a": 12.462}, "sites": [["Sc", "16e", 0.1105, 0.1105, 0.1105], ["Sc", "24f", 0.3144, 0, 0], ["Sc", "24g", 0.5603, 0.25, 0.25], ["Rh", "16e", 0.8983, 0.8983, 0.8983], ["Zn", "16e", 0.3308, 0.3308, 0.3308]], "relaxed_in": "r²SCAN", "starting_structure": "a calculated one from the Alexandria database"}, "values": {"mean_charges_e": {"Sc": 1.18, "Rh": -2.69, "Zn": -1.69}, "charges_of_unlike_sites_e": {"Sc1": 1.32, "Sc2": 0.99, "Sc3": 1.28}, "mean_basin_volumes_Å3": {"Sc": 14.6, "Rh": 32.2, "Zn": 27.5}, "electrons_outside_the_atoms_per_formula_unit": 0.36}, "ground_state": {"method": "r²SCAN", "program": "our DFT code", "energy_above_hull_meV_per_atom": 12, "magnetic_order": "none"}, "notes_on_the_results": {"notes": ["The density has maxima away from the nuclei, whose 0.36 electrons per formula unit belong to no atom.", "The basins leave out 3% of the cell, where the density is under 0.001 electrons per bohr³ or belongs to no atom."]}, "run_times": {"this_property": ["Our DFT code, r²SCAN single point with Bader charges (24 atoms, 6×6×6 k-mesh): 31 s on 16 vCPUs (AMD EPYC)."]}}